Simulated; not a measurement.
{"material": "Al(111) on KBr(001) (rock salt structure)", "family": "metal films on oxides and halides", "design": {"metal": "Al(111)", "substrate": "KBr(001)"}, "interface": "Al(111) on KBr(001) (rock salt structure)", "metal_structure": "fcc", "model": "A clean film on a clean face, at 0 K. It is strained to a common cell with at least six of its atoms to a layer, and never to a smaller one or a multiple of that, even where the two lattices match, so it usually meets the face at many different sites. The work of adhesion is the work to part them, or twice the metal's surface energy if that is less. The contact angle follows from it by the Young–Dupré equation.", "method": "r²SCAN+rVV10 with PAW, in the DFT code. The learned potential PET-MAD searched for the face's reconstruction and the film's placing, and DFT relaxed the lowest that it found, with the ceramic's lower half held and the film's outer layers rigid. There is no dipole correction. Each material's crystal, the ceramic's surface energy and the metal's were calculated once beforehand, and aren't among this design's timed runs. The crystals are from the DFT code, and a surface energy whose method isn't given above is from the DFT code.", "check_against_measurements": {"summary": "The work of adhesion was compared with published wetting, mostly read at second hand (Harding 1970, Ogino 1973, Li 1992, Gladkikh 2015, and others). Nearly all is of liquid drops, whose works were divided by 0.78, the median ratio of the liquids' measured tensions to the calculated surface energies. On 46 pairs, changes were 0.73 J/m² off, against 0.84 for predicting none, but changes of substrate alone were no better than predicting none, and Fe, Co and Ni on silica came out about 1 J/m² too low. So the least change is supported only for a change of metal. A single contact angle, fitted to all pairs, does better, at 0.60. Pairs that reacted in the laboratory were left out, though some are allowed here, such as Ti on MgO. The angle was not scored, and the height and the barrier are unchecked. Three pairs that were found later, on Y₂O₃ and BaTiO₃, were missed by 0.4 to 0.6 J/m², and leave those figures nearly as they are. Only 16 of the listed crystals were compared, so the rest are unchecked, as are films of Sb, Bi and compounds.", "properties": {"work of adhesion": {"bar": "missed, with an error in a change of 0.73 J/m² where at most 0.45 was allowed, and 73% of signs right where 80% were needed", "least_change_taken_as_resolved": "0.8 J/m²"}}, "failed": {"a work of adhesion's change between two substrates": "an error in a change of 0.68 J/m², against a bar of 0.45 and 0.60 for predicting no change"}}, "work_of_adhesion_J_per_m2": 0.27, "work_to_part_J_per_m2": 0.27, "work_to_part_before_sides_relax_J_per_m2": 0.28, "work_to_part_by_PET_MAD_J_per_m2": 0.09, "given_back_as_sides_relax_J_per_m2": {"film": 0.0, "ceramic": 0.0}, "contact_angle_degrees": 137, "metal_surface_energy_J_per_m2": 1.03, "ceramic_surface_energy_mean_of_both_faces_J_per_m2": 0.19, "first_layer_above_highest_ceramic_atom_angstrom": 3.42, "first_layer_to_nearest_ceramic_atom": {"Al–Br": {"least_angstrom": 3.33, "mean_angstrom": 3.97, "film_atoms": 15, "film_atoms_near_the_least": 3, "near_means_within_angstrom": 0.35}, "Al–K": {"least_angstrom": 3.63, "mean_angstrom": 4.03, "film_atoms": 15, "film_atoms_near_the_least": 8, "near_means_within_angstrom": 0.35}}, "in_the_top_angstrom_of_a_cell_of_the_bare_face": "1 Br and 1 K", "area_angstrom2": 106.8, "film_principal_strains": [0.0363, -0.0028], "angle_as_laid_between_film_shortest_in_plane_bond_and_face_shortest_repeat_degrees": 12.5, "k_mesh": [3, 3, 1], "electron_barrier_with_HSE06_edges_eV": 2.46, "ceramic_HSE06_gap_on_its_mesh_eV": 5.69, "barrier_range_over_the_middle_atoms_eV": 0.1, "barrier_definition": "The bulk's HSE06 conduction edge, lined up on the electrostatic potential at the slab's middle atoms, less the slab's r²SCAN+rVV10 Fermi level. The range is the span of those atoms' line-ups. That span is between single sites of a thin, relaxed slab, and isn't the mean's error. In 173 test designs the innermost atoms alone moved the mean by at most about 0.25 eV.", "crystals": ["KBr is indexed in Fm-3m, with a = 6.537 Å, as DFT relaxed it. It started from the Crystallography Open Database's entry 9008650, which PET-MAD relaxed first."], "structure_relaxed_by_PET_MAD": {"cell_angstrom": [[4.622, 9.244, 0.0], [-9.244, 4.622, 0.0], [0.0, 0.0, 28.179]], "elements": ["Br", "Br", "Br", "Br", "Br", "K", "K", "K", "K", "K", "Br", "Br", "Br", "Br", "Br", "K", "K", "K", "K", "K", "Br", "Br", "Br", "Br", "Br", "K", "K", "K", "K", "K", "Al", "Al", "Al", "Al", "Al", "Al", "Al", "Al", "Al", "Al", "Al", "Al", "Al", "Al", "Al", "Al", "Al", "Al", "Al", "Al", "Al", "Al", "Al", "Al", "Al", "Al", "Al", "Al", "Al", "Al", "Al", "Al", "Al", "Al", "Al", "Al", "Al", "Al", "Al", "Al", "Al", "Al", "Al", "Al", "Al", "Al", "Al", "Al", "Al", "Al", "Al", "Al", "Al", "Al", "Al", "Al", "Al", "Al", "Al", "Al"], "positions_angstrom": [[-2.311, 6.929, 5.5], [-2.311, 11.551, 5.5], [-6.933, 6.929, 5.5], [2.312, 6.929, 5.5], [-2.311, 2.307, 5.5], [-4.62, 4.617, 5.517], [-4.62, 9.239, 5.517], [-4.62, 13.861, 5.517], [0.002, 4.617, 5.517], [0.002, 9.239, 5.517], [-4.622, 4.622, 8.8], [-4.622, 9.244, 8.8], [0.0, 0.0, 8.8], [-0.0, 4.622, 8.8], [-0.0, 9.244, 8.8], [-2.311, 6.933, 8.8], [-2.311, 11.555, 8.8], [-6.933, 6.933, 8.8], [2.311, 6.933, 8.8], [-2.311, 2.311, 8.8], [-2.267, 6.988, 12.019], [-2.273, 11.562, 12.68], [-6.947, 6.89, 12.027], [2.377, 6.928, 12.03], [-2.338, 2.327, 12.032], [-4.541, 4.704, 12.193], [-4.662, 9.174, 12.194], [-9.299, 4.687, 12.153], [0.018, 4.628, 12.137], [0.09, 9.184, 12.145], [3.314, 13.421, 15.854], [2.723, 10.639, 15.804], [6.718, 17.129, 15.802], [6.115, 14.344, 15.845], [1.168, 15.28, 15.833], [0.535, 12.49, 15.853], [-0.082, 9.727, 15.863], [3.955, 16.181, 15.829], [-0.988, 17.111, 15.841], [-1.61, 14.326, 15.852], [-2.216, 11.572, 15.329], [1.803, 18.06, 15.846], [5.476, 11.581, 15.827], [-4.348, 13.416, 15.868], [-0.345, 19.904, 15.851], [4.471, 14.648, 18.117], [3.852, 11.871, 18.117], [3.228, 9.101, 18.109], [7.243, 15.578, 18.114], [2.316, 16.496, 18.116], [1.693, 13.724, 18.122], [1.078, 10.95, 18.108], [5.085, 17.418, 18.114], [0.161, 18.349, 18.109], [-0.458, 15.572, 18.12], [-1.101, 12.778, 18.096], [2.918, 19.291, 18.098], [-2.618, 17.42, 18.12], [-3.233, 14.652, 18.116], [-3.821, 11.872, 18.1], [5.606, 15.858, 20.375], [4.99, 13.085, 20.375], [4.373, 10.312, 20.375], [3.757, 7.538, 20.375], [3.449, 17.707, 20.375], [2.832, 14.934, 20.375], [2.216, 12.16, 20.375], [1.6, 9.387, 20.375], [1.292, 19.556, 20.375], [0.676, 16.782, 20.375], [0.059, 14.009, 20.375], [-0.557, 11.236, 20.375], [-1.482, 18.631, 20.375], [-2.098, 15.858, 20.375], [-2.714, 13.085, 20.375], [3.346, 13.393, 22.679], [2.73, 10.62, 22.679], [6.736, 17.091, 22.679], [6.119, 14.317, 22.679], [1.189, 15.242, 22.679], [0.573, 12.468, 22.679], [-0.044, 9.695, 22.679], [3.962, 16.166, 22.679], [-0.968, 17.091, 22.679], [-1.584, 14.317, 22.679], [-2.2, 11.544, 22.679], [1.805, 18.015, 22.679], [5.503, 11.544, 22.679], [-4.357, 13.393, 22.679], [-0.352, 19.864, 22.679]]}, "structure_relaxed_by_DFT": {"cell_angstrom": [[4.622, 9.244, 0.0], [-9.244, 4.622, 0.0], [0.0, 0.0, 28.179]], "elements": ["Br", "Br", "Br", "Br", "Br", "K", "K", "K", "K", "K", "Br", "Br", "Br", "Br", "Br", "K", "K", "K", "K", "K", "Br", "Br", "Br", "Br", "Br", "K", "K", "K", "K", "K", "Al", "Al", "Al", "Al", "Al", "Al", "Al", "Al", "Al", "Al", "Al", "Al", "Al", "Al", "Al", "Al", "Al", "Al", "Al", "Al", "Al", "Al", "Al", "Al", "Al", "Al", "Al", "Al", "Al", "Al", "Al", "Al", "Al", "Al", "Al", "Al", "Al", "Al", "Al", "Al", "Al", "Al", "Al", "Al", "Al", "Al", "Al", "Al", "Al", "Al", "Al", "Al", "Al", "Al", "Al", "Al", "Al", "Al", "Al", "Al"], "positions_angstrom": [[-2.311, 6.929, 5.5], [-2.311, 11.551, 5.5], [-6.933, 6.929, 5.5], [2.312, 6.929, 5.5], [-2.311, 2.307, 5.5], [-4.62, 4.617, 5.517], [-4.62, 9.239, 5.517], [-4.62, 13.861, 5.517], [0.002, 4.617, 5.517], [0.002, 9.239, 5.517], [-4.622, 4.622, 8.8], [-4.622, 9.244, 8.8], [0.0, 0.0, 8.8], [0.0, 4.622, 8.8], [0.0, 9.244, 8.8], [-2.311, 6.933, 8.8], [-2.311, 11.555, 8.8], [-6.933, 6.933, 8.8], [2.311, 6.933, 8.8], [-2.311, 2.311, 8.8], [-2.313, 6.936, 12.06], [-2.306, 11.555, 12.188], [-6.938, 6.935, 12.063], [2.315, 6.946, 12.084], [-2.313, 2.301, 12.081], [-4.614, 4.632, 12.057], [-4.63, 9.237, 12.064], [-9.247, 4.634, 12.048], [-0.0, 4.626, 12.059], [0.002, 9.231, 12.049], [3.317, 13.404, 15.632], [2.712, 10.636, 15.581], [6.72, 17.104, 15.575], [6.112, 14.338, 15.622], [1.178, 15.266, 15.605], [0.559, 12.482, 15.626], [-0.056, 9.714, 15.65], [3.95, 16.174, 15.603], [-0.988, 17.096, 15.615], [-1.61, 14.333, 15.623], [-2.216, 11.558, 15.517], [1.792, 18.032, 15.616], [5.488, 11.565, 15.598], [-4.371, 13.41, 15.652], [-0.362, 19.883, 15.626], [4.461, 14.638, 17.886], [3.844, 11.857, 17.882], [3.217, 9.089, 17.88], [7.236, 15.569, 17.883], [2.308, 16.488, 17.883], [1.685, 13.718, 17.89], [1.081, 10.944, 17.89], [5.082, 17.404, 17.883], [0.147, 18.332, 17.885], [-0.467, 15.56, 17.886], [-1.097, 12.776, 17.874], [2.913, 19.268, 17.879], [-2.627, 17.411, 17.885], [-3.24, 14.645, 17.891], [-3.843, 11.861, 17.884], [5.592, 15.869, 20.109], [4.976, 13.096, 20.109], [4.36, 10.323, 20.109], [3.743, 7.55, 20.109], [3.435, 17.718, 20.109], [2.819, 14.945, 20.109], [2.202, 12.172, 20.109], [1.586, 9.398, 20.109], [1.278, 19.567, 20.109], [0.662, 16.794, 20.109], [0.046, 14.021, 20.109], [-0.571, 11.247, 20.109], [-1.495, 18.643, 20.109], [-2.112, 15.869, 20.109], [-2.728, 13.096, 20.109], [3.332, 13.404, 22.413], [2.716, 10.631, 22.413], [6.722, 17.102, 22.413], [6.106, 14.329, 22.413], [1.175, 15.253, 22.413], [0.559, 12.48, 22.413], [-0.057, 9.707, 22.413], [3.949, 16.177, 22.413], [-0.982, 17.102, 22.413], [-1.598, 14.329, 22.413], [-2.214, 11.556, 22.413], [1.792, 18.026, 22.413], [5.489, 11.556, 22.413], [-4.371, 13.404, 22.413], [-0.365, 19.875, 22.413]]}, "run_times": ["search of a film's placings with PET-MAD (90 atoms): 76 s on 16 vCPUs (AMD EPYC).", "r²SCAN+rVV10 relaxation of a slab, 5 runs (30 to 90 atoms): 19 to 114 s each on 16 vCPUs (AMD EPYC).", "r²SCAN+rVV10 relaxation of a joined cell (90 atoms): 146 s on 16 vCPUs (AMD EPYC).", "r²SCAN+rVV10 relaxation of a bare slab, 2 runs (30 atoms): 24 to 27 s each on 16 vCPUs (AMD EPYC).", "r²SCAN+rVV10 relaxation of a bare film in the DFT code, 2 runs (60 atoms): 28 to 42 s each on 16 vCPUs (AMD EPYC).", "r²SCAN+rVV10 single point of a crystal (2 atoms): 4 s on 16 vCPUs (AMD EPYC).", "HSE06 single point of a crystal (2 atoms): 8 s on 16 vCPUs (AMD EPYC).", "r²SCAN+rVV10 single point of a joined cell (90 atoms): 14 s on 16 vCPUs (AMD EPYC)."]}